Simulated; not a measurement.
{"formula": "Fe5Al", "space_group": "C2/m", "property": "magnetic moments under pressure", "method": {"name": "r²SCAN, from cells of slightly less and more volume with the shape and atoms relaxed, at 0 K", "program": "dft", "known_error": "In our tests of r²SCAN on three strongly magnetic metals, the net moment's fall with pressure was within 12% of the measured one in two of them, but three times too small in YFe₂, and in 29 crystals whose d ln m/d ln V was 1 or more, another meta-GGA found no magnetic order in half, and typically differed by a factor of two in the rest."}, "notes": ["The remaining notes are on the crystal's structure and ground state.", "r²SCAN can give a metal moments that are too large, or that the real one lacks, and can choose the wrong order."], "values": {"log_moment_slope_with_log_volume": 0.71, "hydrostatic_bulk_modulus_GPa": 159}, "structure": {"cell": {"a": 8.645, "b": 4.07, "c": 5.021, "beta": 125.86}, "sites": [["Fe", "2a", 0, 0, 0], ["Fe", "4i", 0.3275, 0, 0.1506], ["Fe", "4i", 0.3398, 0, 0.6619], ["Al", "2c", 0, 0, 0.5]], "relaxed_in": "r²SCAN", "starting_structure": "a guess, made by putting other elements into another crystal's structure, and relaxing or resizing it with learned potentials"}, "ground_state": {"method": "r²SCAN", "program": "dft", "energy_above_hull_meV_per_atom": 0, "magnetic_order": "ferromagnetic"}, "notes_on_the_results": {"notes": ["With 2% less and more volume (steps of 0.02 in ln V), and the shape and atoms relaxed, in the same magnetic order, the pressure changes by +3.36 and −2.99 GPa, which is a bulk modulus of 159 GPa. Each 1% of volume changes a by 0.31%, b by 0.33% and c by 0.34%, and the angles too.", "The integral of the spin density's size, which is 2.36 μB per atom, changes by −1.39% when squeezed and by +1.45% when stretched, so d ln m/d ln V is 0.71. The net moment changes by −0.156 and +0.171 μB per formula unit.", "The remaining notes are on the crystal's structure and ground state.", "An estimate puts this formula's other structure higher. It rests on a stored DFT result in the DFT code's r²SCAN+rVV10, shifted by a fit to the scale of the DFT code's r²SCAN. Only the shift depends on a structure that a learned potential relaxed."]}, "run_times": {"this_property": ["r²SCAN relaxation in a fixed cell, 9 runs (6 atoms, 1,152 k-points, spin-polarised): from 16 s (1 step) to 38 s (4 steps) on 16 vCPUs (AMD EPYC), summing to 3.5 min."]}}